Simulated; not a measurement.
{"formula": "Ti4NiZn3", "space_group": "P4/mmm", "property": "a calculation that gave no result", "of": {"calculation": "magnetocrystalline anisotropy", "settings": {"functional": "r2SCAN", "self-consistent": false}}, "method": {"name": "magnetocrystalline anisotropy, for the crystal as relaxed in r²SCAN", "program": "dft"}, "notes": ["The remaining notes are on the crystal's structure and ground state.", "r²SCAN can give a metal moments that are too large, or that the real one lacks, and can choose the wrong order."], "structure": {"cell": {"a": 3.066, "c": 12.722}, "sites": [["Ti", "2g", 0, 0, 0.1121], ["Ti", "2g", 0, 0, 0.3696], ["Ni", "1c", 0.5, 0.5, 0], ["Zn", "1d", 0.5, 0.5, 0.5], ["Zn", "2h", 0.5, 0.5, 0.2401]], "relaxed_in": "r²SCAN", "starting_structure": "a calculated one from the Alexandria database"}, "ground_state": {"method": "r²SCAN", "program": "dft", "energy_above_hull_meV_per_atom": 38, "magnetic_order": "antiferromagnetic"}, "notes_on_the_results": {"notes": ["The anisotropy is not settled, since the spins' response to spin–orbit coupling could not be solved."]}, "run_times": {"this_calculation": ["r²SCAN single point with force-theorem magnetic anisotropy, stopped by an error (16 atoms, 162 k-points, spin-polarised): 54 s on 16 vCPUs (AMD EPYC)."]}}